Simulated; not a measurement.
{"formula": "Sc(BF4)3", "space_group": "P6_3/m", "property": "spin–orbit splittings at the band edges", "method": {"name": "r²SCAN with spin–orbit coupling", "program": "dft", "known_error": "In our tests on 11 semiconductors with no atom heavier than tellurium, r²SCAN's split-off energies were typically 5% under the measured ones (in Carrier and Wei, arXiv:cond-mat/0403409), while its gaps are usually too narrow, and its spin splittings have had only one test against measurement (Sakano et al., arXiv:1205.3005)."}, "notes": ["The bands, and so the gap, were made self-consistent with spin–orbit coupling, with no atom moved.", "The crystal has an inversion, which with time reversal keeps every level twofold, so no band's spins are split.", "Coordinates of k are in the reciprocal axes of the conventional cell.", "The remaining notes are on the crystal's structure and ground state.", "The gap of a halide in r²SCAN is typically 25 to 35% too narrow, by our tests."], "structure": {"cell": {"a": 8.868, "c": 5.21}, "sites": [["Sc", "2c", "1/3", "2/3", 0.25], ["B", "6h", 0.3902, 0.095, 0.25], ["F", "6h", 0.0274, 0.4731, 0.25], ["F", "6h", 0.2194, 0.0291, 0.25], ["F", "12i", 0.2083, 0.7382, 0.5301]], "relaxed_in": "r²SCAN", "starting_structure": "a calculated one from the Alexandria database"}, "values": {"r²SCAN_gap_without_the_coupling_eV": 5.99, "r²SCAN_gap_with_the_coupling_eV": 5.97, "valence_top_at": "near k = (0.5, 0, 0.33)", "conduction_bottom_at": "Γ", "valence_spin_splitting_meV": 0, "valence_spin_splitting_coefficient_α_eV_Å": 0, "conduction_spin_splitting_meV": 0, "conduction_spin_splitting_coefficient_α_eV_Å": 0}, "ground_state": {"method": "r²SCAN", "program": "dft", "energy_above_hull_meV_per_atom": 3, "magnetic_order": "none"}, "notes_on_the_results": {"notes": ["Without the coupling, neither edge is a threefold level that lies clear of the other bands, so no split-off energy is given."]}, "run_times": {"this_property": ["r²SCAN+SOC single point with band energies (32 atoms, 45 k-points, with a search for the band edges over many further k-points): 12 s on 16 vCPUs (AMD EPYC)."]}}